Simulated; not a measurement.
{"film": "amorphous In–Ga–Mg oxide (In:Ga:Mg = 1:1:1)", "defect": "one H in an oxygen vacancy", "method": "Plane-wave PAW DFT in our DFT code, at the one k-point (¼, ¼, ¼) and at the film's own fixed lattice. r²SCAN found the structures, with the middle of a smooth cutoff at 330 eV in the searches and then at 540 eV. HSE06, DD-PBE0 and HISS are single points at those structures, at 510 eV. DD-PBE0 has 1/ε∞ = 0.3 of exact exchange, by the film's calculated ε∞, and HISS is a double range-separated hybrid. An even number of electrons was relaxed without spin, and then tested for a lower magnetic state in r²SCAN, but in the hybrids only at saddles with a narrow gap. \"HSE06, relaxed\" is no single point, but has each structure converged again in HSE06. At each charge DFT relaxed starting structures about the site, and for a full shell that stayed there a learned potential proposed more. The lowest form at the site was taken, which needn't be the lowest in the cell. Where hops were searched, it then settled, step by step, into any lower minimum that it reaches with its electrons kept, either over less than 0.2 eV or, if that minimum is no hop away, by a way no higher than its lowest hop. Values are for the settled form unless they say otherwise. Only forms with the H on metal were searched, and a hydroxyl beside trapped electrons may lie lower, as one did by 1.1 eV in r²SCAN in a cell of amorphous SnO₂. Further electrons count as the defect's if a metal within 4.2 Å of the H has a good share of them, so their trap may be a new bond beside it. Some starts at −1 moved metals, an O or the H by 1 to 3 Å to make room for one, and how fast such a form arises is unknown. The learned potential followed up only the first round of those starts, and only where that gave a new or lower form. A formation energy has the Fermi level at the conduction edge, counts O from ½O₂ and H from ½H₂ at rest, and has Kumagai and Oba's correction for a charge's images. A level (q/q′) is the Fermi level at which those charges tie. Levels are counted from the same method's conduction edge in the perfect cell, with its atoms at rest, so a negative one is in the gap and a positive one in the band. A hop moves an O or H by over 1.5 Å to another site, or changes what an H is bonded to. It keeps any trapped electrons at every minimum and saddle on its way, and in r²SCAN has a barrier back of at least 0.15 eV. Its barrier is r²SCAN's highest saddle over the start, with no zero-point energy or correction for images. Where it has several, those within 0.1 eV of that one were tested too, and some lower ones, as where its prefactor is large. Its rate adds the waiting time over any of them that lengthens the wait by a quarter or more in some method. An untested one may still be the slowest. A rate is along that one way, and counts no time in any minimum but the start. A hop's end may fall further. A single hop may be undone, so these aren't the activation energies of diffusion. Rates are from harmonic transition-state theory with quantum modes and no thermal expansion, times Skodje and Truhlar's tunnelling factor for a parabolic barrier. A prefactor is one saddle's rate divided by exp(−barrier/kT), so it includes the zero-point energy, which the barrier leaves out. Every method's rate has r²SCAN's prefactor, in which any other mode within 15 cm⁻¹ of zero counts as 15. A site that has no such form, as one that traps nothing, has no value. A hop is a site's lowest of its sort in r²SCAN, even where the defect would sooner ionise. A site has no value where none of that sort was converged, and may have none where its search suggests a lower one, so those that have one needn't be typical. Nor has it one in a method in which the hop is shallow, with a filled level at its start or a counted saddle over the conduction edge or within 0.3 eV of it. Two sites of a cell that give the same values, as where they lead to one form, count once. Each quantity is over the sites that have it in all the methods shown, and a method that lacks over a fifth of its sites isn't shown. Sites are grouped by the metals about the vacant site, the hydroxyl's O or the hydride, and for a level about the O that was taken out.", "film's_making": "The film is modelled by 6 cubic and periodic cells of 154 atoms, with no surface and no hydrogen of their own. They're fully oxidised (In at +3, Ga at +3, Mg at +2), so no cation dopes them, and they have no carriers. A learned potential cooled each from a melt, at 30 K/ps from 1,900 to 700 K, at no pressure. Its cations began mixed at random, and cells so small can't show whether they would separate. r²SCAN relaxed the cells to zero pressure, though a cube keeps a shear stress, mostly of 1 to 2 GPa, and aged them: it put a vacancy (neutral, and +2) or a proton at each O, or a hydride beside each metal atom, relaxed, undid that and relaxed again, and kept forms that were over 0.04 eV lower with no O–O or metal–metal bond. A wider search can still find lower ones. A sputtered or ALD film isn't made so, and its structure may differ.", "known_errors": {"levels": "A random sample of defects was repeated, across some tens of amorphous oxides of In or Sn with various other cations. At the same structures, 34 r²SCAN levels differed in VASP by 0.03 eV, and 70 formation energies by 0.05 (root mean squares; 2 and 4% of the gap). From each method's conduction edge, 136 levels lay on average 0.53 eV higher in r²SCAN than in the RPA with G₀W₀'s edge, and 0.38 higher in HSE06 (20 and 14% of G₀W₀'s gap). DD-PBE0's and HISS's differed from the RPA's by 2 and 4% of it (root mean squares), though their gaps are 19 and 23% wider. None of those was a one-electron level, or that of a hydroxyl's own search. The following tests are of the same methods in amorphous In–Ga–Zn oxides, and not in this film. At 34 sites r²SCAN's search was repeated with twice the effort and another seed. Of their 60 forms, 49 kept their energy within 0.05 eV. Seven came out lower, by up to 0.4 eV (about 30% of r²SCAN's gap), and four higher, by up to 0.75. Forms in five compositions were relaxed again in cells eight times as large, in r²SCAN at the lower cutoff and with no new search. Some bare vacancies then gave their electrons to the band, and fell by 0.4 to 1.5 eV (30% of r²SCAN's gap or more), so the small cell can hold forms that a film wouldn't. They were all three neutral ones whose filled level lay within 0.3 eV of the conduction edge, three of 13 from there to 0.7, and seven of nine at +1 within 0.6, but none of 13 deeper forms. With electrons kept at the defect, 39 levels moved by 0.05 eV (root mean square; 4% of that gap), and 81 formation energies by 0.06, but 20 others, in which more than five atoms move over 0.5 Å, by 0.18 (15%). Those tests were made before starts that rearrange the film were added at −1. With about twice the starts, that form's energy then stayed within 0.05 eV at 11 of 16 sites, fell at two, by up to 0.7 eV (about half of r²SCAN's gap), and rose at three, by up to 0.5. In cells eight times as large, 20 forms with two electrons trapped beside one H were relaxed again too. Five of the nine whose filled level lay over r²SCAN's conduction edge or within 0.3 eV of it gave them to the band, but none of 11 deeper ones. With their electrons kept, their levels moved by 0.05 eV (root mean square; 3% of r²SCAN's gap).", "hops": "A random sample of defects was repeated, across some tens of amorphous oxides of In or Sn with various other cations. At the same structures, 55 r²SCAN barriers differed in VASP by 0.04 eV (root mean square; 5% of their mean). Against the RPA at the same structures, 227 barriers differed by 14% of their mean in r²SCAN, 8% in HSE06, 7% in DD-PBE0 and 18% in HISS (root mean squares). On average r²SCAN's were 7% lower, and HISS's 7% higher. The following tests are of the same methods in amorphous In–Ga–Zn oxides, and not in this film. At 34 sites r²SCAN's search was repeated with twice the effort and another seed. Of their 50 lowest barriers, 37 stayed within 0.05 eV. The rest moved by a median of 24%, and three several-fold, mostly as the defect began in another form. At the full cutoff and with opposite finite differences, 12 hops' r²SCAN prefactors moved by 0.08 of a decade (root mean square; 20%), but the harmonic approximation itself wasn't tested. Converged again in cells eight times as large, in r²SCAN at the lower cutoff, 61 barriers moved by 0.10 eV (root mean square; 12% of their mean), and most where the defect rearranges the film widely. Nine more had saddles whose filled level lay over r²SCAN's conduction edge or within 0.3 eV of it, and at least four of those ionised. Even with their electrons kept at the defect, the nine fell by 25% on average (17% in HSE06 at those structures), and two by over 75%."}, "lab_check": {"levels": "Nothing that this method gives for defects in this film has been checked against measurements. Against six measured amorphous oxides with Sn or Mg, HSE06's gaps were on average 31% too narrow, and HISS's and DD-PBE0's 12 and 15% off (root mean squares). What follows is of the same method in oxides of In, Ga and Zn alone. We found no measured thermodynamic level or formation energy of this defect in an amorphous film, so those and their trends with composition are unchecked. In crystalline ZnO, r²SCAN makes H on an O site a shallow donor, as is observed. Five of hydrogen's harmonic wavenumbers in crystalline ZnO and In₂O₃ were 5.3% from measured ones in r²SCAN (root mean square, with the stretches' anharmonicity taken out), which just misses our bar of 5%. This defect's two were 8% low and 5% high. HSE06's gap of amorphous InGaZnO₄ is 21% under measured ones, and DD-PBE0's and HISS's are 8 to 9% over.", "hops": "Nothing that this method gives for defects in this film has been checked against measurements. Against six measured amorphous oxides with Sn or Mg, HSE06's gaps were on average 31% too narrow, and HISS's and DD-PBE0's 12 and 15% off (root mean squares). What follows is of the same method in oxides of In, Ga and Zn alone. We found no measured barrier or rate that is known to be this defect's, so these values are unchecked. Models of films' anneals and transistors' drift that were built on like calculations have missed their tests against measurements."}, "density_g/cm³": 5.2, "sites": "12 in 6 cells, each chosen at random, apart from its cell's others", "mean_gap_eV": {"r²SCAN": 1.91, "HSE06": 2.93, "DD-PBE0": 4.11, "HISS": 3.87, "HSE06, relaxed": 3.0}, "sites_that_trap_no_further_electrons_in_r²SCAN,_which_alone_searched_them": 0, "other_sites_by_their_stable_charge_at_the_conduction_edge,_before_any_hop": {"r²SCAN": {"+1": 12}, "HSE06": {"+1": 10, "−1": 2}, "DD-PBE0": {"−1": 10, "+1": 2}, "HISS": {"−1": 7, "+1": 5}, "HSE06, relaxed": {"+1": 10, "−1": 2}}, "the level (+1/−1) from the conduction edge, in eV": {"sites": 12, "mean": {"r²SCAN": 0.47, "HSE06": 0.28, "DD-PBE0": -0.19, "HISS": 0.0, "HSE06, relaxed": 0.24}, "standard_deviation": {"r²SCAN": 0.27, "HSE06": 0.29, "DD-PBE0": 0.3, "HISS": 0.34, "HSE06, relaxed": 0.28}, "least": {"r²SCAN": 0.07, "HSE06": -0.12, "DD-PBE0": -0.6, "HISS": -0.44, "HSE06, relaxed": -0.15}, "most": {"r²SCAN": 1.11, "HSE06": 0.96, "DD-PBE0": 0.52, "HISS": 0.76, "HSE06, relaxed": 0.93}, "note": "At 2 of those 12 sites it rests on a form that is shallow in r²SCAN, with a filled level over the conduction edge or within 0.3 eV of it, and half or more of such forms ionised in a larger cell of an In–Ga–Zn oxide."}, "the level (+1/−1) from the conduction edge once each charge has made the most downhill of its lowest few hops, if any, in eV": {"sites": 12, "mean": {"r²SCAN": 0.58, "HSE06": 0.41, "DD-PBE0": -0.06, "HISS": 0.11, "HSE06, relaxed": 0.37}, "standard_deviation": {"r²SCAN": 0.24, "HSE06": 0.27, "DD-PBE0": 0.29, "HISS": 0.32, "HSE06, relaxed": 0.27}, "least": {"r²SCAN": 0.19, "HSE06": -0.04, "DD-PBE0": -0.54, "HISS": -0.44, "HSE06, relaxed": -0.05}, "most": {"r²SCAN": 1.11, "HSE06": 0.96, "DD-PBE0": 0.52, "HISS": 0.76, "HSE06, relaxed": 0.93}, "note": "At 2 of those 12 sites it rests on a form that is shallow in r²SCAN, with a filled level over the conduction edge or within 0.3 eV of it, and half or more of such forms ionised in a larger cell of an In–Ga–Zn oxide."}, "the formation energy at charge +1, in eV": {"sites": 12, "mean": {"r²SCAN": 3.63, "HSE06": 3.62, "DD-PBE0": 4.13, "HISS": 4.18, "HSE06, relaxed": 3.65}, "standard_deviation": {"r²SCAN": 0.34, "HSE06": 0.4, "DD-PBE0": 0.44, "HISS": 0.51, "HSE06, relaxed": 0.39}, "least": {"r²SCAN": 3.17, "HSE06": 2.94, "DD-PBE0": 3.38, "HISS": 3.28, "HSE06, relaxed": 2.99}, "most": {"r²SCAN": 4.25, "HSE06": 4.36, "DD-PBE0": 4.91, "HISS": 5.03, "HSE06, relaxed": 4.33}}, "the formation energy at charge −1, in eV": {"sites": 12, "mean": {"r²SCAN": 4.57, "HSE06": 4.18, "DD-PBE0": 3.75, "HISS": 4.19, "HSE06, relaxed": 4.13}, "standard_deviation": {"r²SCAN": 0.55, "HSE06": 0.59, "DD-PBE0": 0.61, "HISS": 0.65, "HSE06, relaxed": 0.59}, "least": {"r²SCAN": 3.81, "HSE06": 3.41, "DD-PBE0": 2.94, "HISS": 3.31, "HSE06, relaxed": 3.38}, "most": {"r²SCAN": 5.63, "HSE06": 5.26, "DD-PBE0": 4.85, "HISS": 5.32, "HSE06, relaxed": 5.22}, "note": "At 2 of those 12 sites it rests on a form that is shallow in r²SCAN, with a filled level over the conduction edge or within 0.3 eV of it, and half or more of such forms ionised in a larger cell of an In–Ga–Zn oxide."}, "the trapped electrons' Kohn–Sham level, where it's the highest filled one, at charge −1, from the conduction edge, in eV": {"sites": 12, "mean": {"r²SCAN": -0.58, "HSE06": -1.16, "DD-PBE0": -2.18, "HISS": -1.67, "HSE06, relaxed": -1.23}, "standard_deviation": {"r²SCAN": 0.23, "HSE06": 0.28, "DD-PBE0": 0.3, "HISS": 0.34, "HSE06, relaxed": 0.25}, "least": {"r²SCAN": -1.09, "HSE06": -1.8, "DD-PBE0": -2.88, "HISS": -2.48, "HSE06, relaxed": -1.81}, "most": {"r²SCAN": -0.29, "HSE06": -0.81, "DD-PBE0": -1.8, "HISS": -1.24, "HSE06, relaxed": -0.93}, "note": "It leaves out any site whose level is buried in the valence band in one of these methods, and so may be too shallow. At 2 of those 12 sites it rests on a form that is shallow in r²SCAN, with a filled level over the conduction edge or within 0.3 eV of it, and half or more of such forms ionised in a larger cell of an In–Ga–Zn oxide."}, "the energy of filling the same site's vacancy from H₂, from charge 0 to +1, for each H and with electrons at the conduction edge, in eV": {"sites": 11, "mean": {"r²SCAN": -0.05, "HSE06": 0.18, "DD-PBE0": 0.62, "HISS": 0.37, "HSE06, relaxed": 0.22}, "standard_deviation": {"r²SCAN": 0.45, "HSE06": 0.45, "DD-PBE0": 0.47, "HISS": 0.52, "HSE06, relaxed": 0.45}, "least": {"r²SCAN": -0.96, "HSE06": -0.72, "DD-PBE0": -0.33, "HISS": -0.66, "HSE06, relaxed": -0.69}, "most": {"r²SCAN": 0.77, "HSE06": 1.03, "DD-PBE0": 1.51, "HISS": 1.37, "HSE06, relaxed": 1.02}}, "the energy of filling the same site's vacancy from H₂, from charge +2 to +1, for each H and with electrons at the conduction edge, in eV": {"sites": 11, "mean": {"r²SCAN": -0.8, "HSE06": -0.96, "DD-PBE0": -1.48, "HISS": -1.4, "HSE06, relaxed": -1.0}, "standard_deviation": {"r²SCAN": 0.48, "HSE06": 0.47, "DD-PBE0": 0.47, "HISS": 0.52, "HSE06, relaxed": 0.46}, "least": {"r²SCAN": -1.7, "HSE06": -1.87, "DD-PBE0": -2.38, "HISS": -2.31, "HSE06, relaxed": -1.89}, "most": {"r²SCAN": -0.11, "HSE06": -0.22, "DD-PBE0": -0.71, "HISS": -0.49, "HSE06, relaxed": -0.26}}, "the barrier of the lowest hop found at charge +1 (from H on metal to a hydroxyl), in eV": {"sites": 12, "mean": {"r²SCAN": 1.07, "HSE06": 1.12, "DD-PBE0": 1.17, "HISS": 1.31, "HSE06, relaxed": 1.12}, "standard_deviation": {"r²SCAN": 0.26, "HSE06": 0.29, "DD-PBE0": 0.31, "HISS": 0.36, "HSE06, relaxed": 0.29}, "least": {"r²SCAN": 0.68, "HSE06": 0.66, "DD-PBE0": 0.68, "HISS": 0.74, "HSE06, relaxed": 0.67}, "most": {"r²SCAN": 1.51, "HSE06": 1.51, "DD-PBE0": 1.59, "HISS": 1.83, "HSE06, relaxed": 1.5}}, "log10 of the rate per second of the lowest hop found at charge +1 (from H on metal to a hydroxyl), at 100 °C": {"sites": 12, "mean": {"r²SCAN": -0.1, "HSE06": -0.6, "DD-PBE0": -1.4, "HISS": -3.2, "HSE06, relaxed": -0.6}, "standard_deviation": {"r²SCAN": 2.9, "HSE06": 3.3, "DD-PBE0": 3.5, "HISS": 4.2, "HSE06, relaxed": 3.3}}, "log10 of the rate per second of the lowest hop found at charge +1 (from H on metal to a hydroxyl), at 250 °C": {"sites": 12, "mean": {"r²SCAN": 3.7, "HSE06": 3.3, "DD-PBE0": 2.8, "HISS": 1.5, "HSE06, relaxed": 3.3}, "standard_deviation": {"r²SCAN": 2.0, "HSE06": 2.3, "DD-PBE0": 2.4, "HISS": 2.9, "HSE06, relaxed": 2.3}}, "log10 of the rate per second of the lowest hop found at charge +1 (from H on metal to a hydroxyl), at 400 °C": {"sites": 12, "mean": {"r²SCAN": 5.9, "HSE06": 5.6, "DD-PBE0": 5.1, "HISS": 4.1, "HSE06, relaxed": 5.6}, "standard_deviation": {"r²SCAN": 1.6, "HSE06": 1.8, "DD-PBE0": 1.8, "HISS": 2.2, "HSE06, relaxed": 1.8}}, "the barrier of the lowest hop found at charge +1 (H moves among the metals), in eV": {"sites": 11, "mean": {"r²SCAN": 1.7, "HSE06": 1.71, "DD-PBE0": 1.74, "HISS": 1.83, "HSE06, relaxed": 1.71}, "standard_deviation": {"r²SCAN": 0.68, "HSE06": 0.65, "DD-PBE0": 0.66, "HISS": 0.69, "HSE06, relaxed": 0.64}, "least": {"r²SCAN": 0.48, "HSE06": 0.6, "DD-PBE0": 0.65, "HISS": 0.8, "HSE06, relaxed": 0.65}, "most": {"r²SCAN": 3.05, "HSE06": 3.05, "DD-PBE0": 3.12, "HISS": 3.3, "HSE06, relaxed": 3.05}}, "log10 of the rate per second of the lowest hop found at charge +1 (H moves among the metals), at 100 °C": {"sites": 11, "mean": {"r²SCAN": -9.2, "HSE06": -9.5, "DD-PBE0": -9.8, "HISS": -11.1, "HSE06, relaxed": -9.5}, "standard_deviation": {"r²SCAN": 9.3, "HSE06": 8.8, "DD-PBE0": 8.8, "HISS": 8.9, "HSE06, relaxed": 8.6}}, "log10 of the rate per second of the lowest hop found at charge +1 (H moves among the metals), at 250 °C": {"sites": 11, "mean": {"r²SCAN": -2.7, "HSE06": -2.9, "DD-PBE0": -3.1, "HISS": -4.1, "HSE06, relaxed": -2.9}, "standard_deviation": {"r²SCAN": 6.6, "HSE06": 6.2, "DD-PBE0": 6.2, "HISS": 6.3, "HSE06, relaxed": 6.1}}, "log10 of the rate per second of the lowest hop found at charge +1 (H moves among the metals), at 400 °C": {"sites": 11, "mean": {"r²SCAN": 0.9, "HSE06": 0.8, "DD-PBE0": 0.6, "HISS": -0.1, "HSE06, relaxed": 0.8}, "standard_deviation": {"r²SCAN": 5.2, "HSE06": 4.8, "DD-PBE0": 4.8, "HISS": 4.9, "HSE06, relaxed": 4.8}}}